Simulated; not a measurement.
{"material": "amorphous Zr₉₁Ta₉ oxide", "family": "optical oxide films and glasses", "design": {"base": "Zr", "second": "Ta", "second_percent": 9, "third": null, "third_percent": 0, "fourth": null, "fourth_percent": 0}, "nominal_atomic_percent": {"O": 67.16, "Ta": 2.96, "Zr": 29.89}, "method": "One cell of this glass, which learned potentials quenched from the melt and DFT then relaxed. One cell's values scatter about the glass's. Springs kept the hot anions from pairing. So fast a quench leaves more disorder than a real glass has, and the composition may really crystallise or unmix. VASP then calculated the cells in r²SCAN+rVV10 at one k-point, without spin. A cell counts as relaxed if no force is over 0.15 eV/Å. A learned potential proposes how the ions follow a strain or a field, and directions in which it slides are pinned. That can leave one cell's modulus a fifth too high. The moduli are Voigt's averages, an upper bound. Neighbours are counted within 1.32 times the cation's usual distance to its three nearest anions, and their means are over the cations. The mean bond length averages each kind of bond's median. The formation energy is from the elements' crystals and molecules, whose runs had their own cutoff and k-meshes, with no correction. The electrons' responses are plain r²SCAN's. The spectrum is of independent electrons on a finer mesh, with the empty bands raised by HSE06's shift. Tauc's line is fitted where α is 30,000 to 200,000 per cm, and no gap is given where it ends well below the cells' lowest transitions. The index is at 633 nm, from ε∞ in a finite field, with that spectrum's dispersion.", "check_against_measurements": {"summary": "Against measurements on dense films and bulk glasses of oxides and oxynitrides, this method's mean error, and its root-mean-square error in a change, were: density 1% low and 5% (45 cases); Young's modulus 18% low and 21% (29 cases); index 1% high and 3% (34 cases); dielectric constant κ 3% low and 37% (76 cases); Tauc gap 13% low and 23% (31 cases, and 1 with no value). Over amorphous materials of all sorts, they were 1% high and 2% for 50 bond lengths, and 1% high and 13% for 53 coordination numbers. No formation energy or thermal conductivity was compared.", "properties": {"density": {"bar": "met", "least_change_taken_as_resolved": "12%"}, "Young's modulus": {"bar": "missed, with an error in a change of 21% (23% among films), against a bar of 11% and 64% for predicting no change", "least_change_taken_as_resolved": "26%"}, "refractive index": {"bar": "missed, with an error in a change of 4.1% among films, against a bar of 3.5% and 19% for predicting no change", "least_change_taken_as_resolved": "7%"}, "dielectric constant κ": {"bar": "missed, with an error in a change of 37% (45% among films), against a bar of 15% and 90% for predicting no change", "least_change_taken_as_resolved": "57%"}, "Tauc gap": {"bar": "missed, with an error in a change of 23%, against a bar of 9% and 39% for predicting no change", "least_change_taken_as_resolved": "26%"}, "mean bond length": {"bar": "missed, with an error in a change of 2.7% among films, against a bar of 2% and 22% for predicting no change", "least_change_taken_as_resolved": "4%"}, "mean coordination number": {"bar": "missed, with an error in a change of 13% (15% among films), against a bar of 10% and 69% for predicting no change", "least_change_taken_as_resolved": "17%"}}}, "known_limit": "In the comparison with measurements, five of nine films with much La or Zr had a calculated κ of 1.6 to 1.8 times the measured one, though two of LaLuO₃ had a third too little. So a rise in κ that comes from adding either may not be real.", "atoms_in_the_cell": {"O": 65, "Ta": 2, "Zr": 30}, "density_g_per_cm3": 5.75, "youngs_modulus_gpa": 130.967, "mean_coordination": 6.531, "mean_bond_length_angstrom": 2.129, "formation_energy_ev_per_atom": -3.624, "bulk_modulus_gpa": 126.747, "shear_modulus_gpa": 49.318, "failures": [], "structure_from_the_learned_potential": {"cubic_cell_side_angstrom": 10.594, "positions_angstrom": {"O": [[2.117, 5.344, 6.773], [5.591, 1.795, 0.037], [1.945, 9.468, 8.801], [3.569, 2.282, 8.82], [6.957, 4.903, 3.829], [4.52, 4.092, 6.933], [3.804, 6.999, 9.902], [8.89, 5.999, 1.837], [7.023, 6.979, 9.495], [9.625, 8.099, 3.073], [7.824, 0.424, 8.782], [6.699, 4.717, 0.785], [1.516, 6.124, 4.186], [5.798, 1.73, 7.347], [4.663, 8.526, 3.154], [3.749, 3.49, 1.676], [2.039, 8.539, 3.082], [9.289, 8.479, 9.254], [2.37, 0.733, 7.17], [7.811, 9.572, 0.665], [7.203, 10.238, 3.094], [5.321, 9.454, 8.231], [0.495, 2.312, 8.299], [8.982, 1.843, 6.9], [4.873, 4.775, 9.534], [1.817, 2.277, 0.349], [6.815, 7.452, 2.051], [5.436, 8.788, 0.187], [4.302, 1.532, 4.677], [9.259, 5.469, 9.399], [7.426, 4.43, 6.306], [0.206, 5.029, 0.724], [0.703, 7.396, 7.768], [1.203, 3.66, 2.694], [0.083, 10.299, 7.246], [0.305, 8.212, 5.522], [6.09, 2.327, 2.612], [9.07, 6.53, 6.888], [7.697, 3.511, 9.047], [4.314, 4.369, 4.104], [7.465, 8.907, 7.274], [3.466, 7.834, 7.495], [9.566, 5.622, 4.269], [2.234, 6.017, 1.782], [5.755, 6.37, 7.328], [9.522, 2.573, 0.358], [6.74, 7.269, 5.075], [10.356, 3.903, 5.975], [2.154, 2.769, 5.615], [4.251, 6.759, 5.199], [7.316, 1.928, 4.955], [0.367, 7.756, 0.685], [8.838, 9.951, 5.457], [1.365, 10.547, 4.929], [10.142, 1.787, 4.318], [1.933, 5.335, 9.418], [2.455, 1.271, 2.756], [10.302, 0.06, 2.194], [5.999, 10.222, 5.44], [4.757, 0.159, 2.355], [3.577, 9.375, 5.542], [10.46, 0.355, 10.013], [8.984, 3.386, 2.65], [4.719, 6.057, 1.997], [3.2, 10.572, 10.546]], "Ta": [[6.075, 0.992, 3.937], [6.108, 9.161, 1.985]], "Zr": [[3.112, 10.079, 3.693], [3.868, 1.498, 1.019], [5.621, 4.23, 2.425], [9.226, 1.884, 9.015], [0.271, 6.622, 9.589], [9.495, 8.604, 7.115], [0.446, 1.674, 6.253], [0.283, 6.388, 2.453], [3.554, 5.766, 8.023], [10.25, 9.759, 4.112], [5.65, 5.264, 5.519], [3.78, 8.912, 9.377], [9.816, 9.444, 0.564], [0.447, 5.908, 5.939], [1.763, 0.94, 9.224], [7.412, 0.509, 6.702], [7.726, 5.564, 7.964], [5.649, 2.916, 9.075], [10.517, 2.142, 2.203], [2.783, 3.044, 3.763], [8.724, 4.434, 0.613], [5.317, 8.347, 6.267], [2.101, 4.345, 0.594], [5.54, 6.397, 0.159], [3.833, 2.117, 6.756], [8.017, 6.796, 3.614], [1.868, 9.19, 6.73], [3.327, 6.879, 3.352], [8.793, 3.58, 4.766], [7.129, 9.06, 9.344]]}}, "structure_relaxed_by_dft": {"cubic_cell_side_angstrom": 10.612, "positions_angstrom": {"O": [[2.11, 5.351, 6.817], [5.598, 1.826, 0.025], [1.933, 9.464, 8.859], [3.597, 2.315, 8.792], [6.961, 4.905, 3.846], [4.542, 4.1, 6.935], [3.823, 7.001, 9.922], [8.914, 6.017, 1.858], [7.033, 7.006, 9.5], [9.622, 8.103, 3.1], [7.834, 0.437, 8.799], [6.724, 4.732, 0.797], [1.523, 6.095, 4.204], [5.816, 1.735, 7.337], [4.642, 8.499, 3.142], [3.75, 3.515, 1.688], [1.999, 8.517, 3.099], [9.305, 8.536, 9.269], [2.405, 0.703, 7.188], [7.814, 9.59, 0.672], [7.207, 10.247, 3.103], [5.336, 9.471, 8.248], [0.514, 2.298, 8.293], [8.993, 1.845, 6.905], [4.911, 4.79, 9.54], [1.906, 2.276, 0.313], [6.823, 7.451, 2.064], [5.452, 8.78, 0.189], [4.303, 1.535, 4.692], [9.277, 5.528, 9.421], [7.44, 4.437, 6.322], [0.213, 5.086, 0.718], [0.7, 7.428, 7.773], [1.198, 3.64, 2.648], [0.091, 10.321, 7.27], [0.313, 8.23, 5.533], [5.977, 2.298, 2.593], [9.072, 6.558, 6.897], [7.731, 3.532, 9.061], [4.301, 4.399, 4.101], [7.475, 8.935, 7.279], [3.475, 7.85, 7.526], [9.581, 5.62, 4.284], [2.241, 6.02, 1.796], [5.766, 6.388, 7.336], [9.586, 2.616, 0.343], [6.736, 7.296, 5.075], [10.369, 3.912, 5.994], [2.149, 2.765, 5.617], [4.248, 6.752, 5.232], [7.326, 1.932, 4.936], [0.361, 7.794, 0.688], [8.866, 9.983, 5.477], [1.358, 10.571, 4.933], [10.146, 1.819, 4.322], [1.949, 5.366, 9.45], [2.48, 1.267, 2.768], [10.311, 0.053, 2.2], [5.997, 10.238, 5.447], [4.759, 0.106, 2.375], [3.568, 9.355, 5.539], [10.493, 0.381, 10.029], [8.954, 3.39, 2.643], [4.731, 6.052, 1.992], [3.283, 0.009, 10.525]], "Ta": [[6.068, 0.98, 3.954], [6.113, 9.166, 1.988]], "Zr": [[3.086, 10.057, 3.7], [3.902, 1.506, 1.057], [5.638, 4.235, 2.429], [9.256, 1.898, 9.017], [0.296, 6.647, 9.612], [9.512, 8.626, 7.127], [0.448, 1.666, 6.252], [0.292, 6.416, 2.47], [3.573, 5.778, 8.041], [10.263, 9.758, 4.116], [5.652, 5.267, 5.536], [3.791, 8.921, 9.402], [9.829, 9.482, 0.542], [0.448, 5.908, 5.955], [1.793, 0.937, 9.237], [7.421, 0.505, 6.715], [7.741, 5.577, 7.985], [5.666, 2.92, 9.066], [10.488, 2.138, 2.223], [2.776, 3.055, 3.765], [8.76, 4.464, 0.615], [5.322, 8.354, 6.284], [2.103, 4.345, 0.603], [5.563, 6.404, 0.165], [3.833, 2.118, 6.755], [8.025, 6.804, 3.624], [1.868, 9.192, 6.766], [3.343, 6.845, 3.37], [8.795, 3.594, 4.787], [7.14, 9.079, 9.355]]}}, "run_times": ["melt and quench on the learned potential PET-MAD-S 1.6 (with VASP's single points, to correct its pressure), 6 runs (97 to 101 atoms): 7,078 to 13,055 s each on 4 vCPUs (AMD EPYC).", "r²SCAN+rVV10 relaxation in VASP, 6 runs (97 to 101 atoms): 347 to 801 s each on 16 vCPUs (AMD EPYC).", "r²SCAN response to a field in VASP, 4 runs (97 to 101 atoms): 1,523 to 2,778 s each on 16 vCPUs (AMD EPYC, Intel Xeon).", "r²SCAN+rVV10 force constants in VASP, 4 runs (97 to 101 atoms): 489 to 729 s each on 16 vCPUs (AMD EPYC, Intel Xeon).", "r²SCAN+rVV10 elastic constants in VASP, 6 runs (97 to 101 atoms): 647 to 1,115 s each on 16 vCPUs (AMD EPYC, Intel Xeon).", "HSE06 levels in VASP, 4 runs (97 to 101 atoms): 182 to 257 s each on 16 vCPUs (AMD EPYC, Intel Xeon).", "r²SCAN optical spectrum in VASP, 4 runs (97 to 101 atoms): 558 to 719 s each on 16 vCPUs (AMD EPYC, Intel Xeon)."]}